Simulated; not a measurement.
{"formula": "Ti2Pt2SnSi", "space_group": "Pm", "property": "point defect", "of": {"defect": "As on Si's site", "site": ["Si", "1b", 0.619, 0.5, 0.3671]}, "method": {"name": "r²SCAN supercell at one k-point, searched from several starting structures in PBEsol, corrected for its size, and set against HSE06's band edges", "program": "VASP 6.6.1, with our DFT code for the band edges and the permittivity, and pydefect 0.10.1 for the correction"}, "notes": ["Only the nearest neighbours are listed, so longer bonds may be left out.", "The remaining notes are on the crystal's structure and ground state.", "In an intermetallic compound, boride, carbide or silicide of a transition metal, the gap in r²SCAN can be too wide as well as too narrow.", "With spin–orbit coupling a gap in r²SCAN is usually too narrow, so it needn't be nearer the real one than the gap without."], "caution": "Some of these results are doubtful; see the notes after them.", "values": {"host_band_gap_eV": 1.43, "stable_charges": [1, 0], "further_charges_may_be_stable": true, "transition_levels": [{"charges": "+1/0", "above_valence_band_eV": 1.42, "below_conduction_band_eV": 0.02, "kind": "shallow donor"}], "formation_energy_with_fermi_level_at_valence_band_top_eV": {"+1": -0.69, "0": 0.73}, "formation_energy_with_fermi_level_in_mid_gap_eV": 0.03, "growth_for_these_energies": {"favours_the_defect": "most", "chemical_potentials_from_elements_at_0_K_eV": {"As": -0.53, "Si": -0.84}, "in_equilibrium_with": ["the phases into which the crystal would decompose, in its place", "solid TiPtSi from the Materials Project", "solid TiAs from the Materials Project", "solid TiPt₅Si (structure by analogy)"]}}, "structure": {"cell": {"a": 10.441, "b": 4.257, "c": 10.469, "beta": 109.44}, "sites": [["Ti", "1a", 0, 0, 0], ["Ti", "1a", 0.2426, 0, 0.7536], ["Ti", "1a", 0.4903, 0, 0.4848], ["Ti", "1a", 0.751, 0, 0.2467], ["Ti", "1b", 0.1201, 0.5, 0.3632], ["Ti", "1b", 0.3687, 0.5, 0.1199], ["Ti", "1b", 0.627, 0.5, 0.8765], ["Ti", "1b", 0.8658, 0.5, 0.6202], ["Pt", "1a", 0.239, 0, 0.9987], ["Pt", "1a", 0.4962, 0, 0.7466], ["Pt", "1a", 0.7326, 0, 0.4838], ["Pt", "1a", 0.9999, 0, 0.2391], ["Pt", "1b", 0.1178, 0.5, 0.6361], ["Pt", "1b", 0.3673, 0.5, 0.357], ["Pt", "1b", 0.635, 0.5, 0.1321], ["Pt", "1b", 0.882, 0.5, 0.8826], ["Sn", "1a", 0.4977, 0, -0.0001], ["Sn", "1a", 0.7478, 0, 0.7452], ["Sn", "1a", 0.9951, 0, 0.4955], ["Sn", "1b", 0.3669, 0.5, 0.6165], ["Si", "1a", 0.2455, 0, 0.243], ["Si", "1b", 0.1203, 0.5, 0.8757], ["Si", "1b", 0.619, 0.5, 0.3671], ["Si", "1b", 0.875, 0.5, 0.1223]], "relaxed_in": "r²SCAN", "starting_structure": "a calculated one from the Open Quantum Materials Database"}, "ground_state": {"method": "r²SCAN", "program": "our DFT code", "energy_above_hull_meV_per_atom": 27, "magnetic_order": "none"}, "notes_on_the_results": {"notes": ["Charges from +1 to −1 were calculated, in a supercell of 72 atoms whose images lie 10.4 Å apart. There, at one mean-value k-point, away from Γ, VASP relaxed twelve defect structures with PBEsol, and then, with r²SCAN, the best at each charge that the defect held. A relaxation stops, often at its first step in the second functional, once it is predicted to gain under 4 meV more in the first or 8 meV in the second, and that gain is counted. One that runs out of steps may have up to 50 meV left. The size correction (after Kumagai and Oba) uses a static permittivity of 23. Of three sites it is on the one that is lowest at a charge of +1, by 0.02 and 0.06 eV in PBEsol. Its other charges were started only there, and on another site its levels may differ. Of the four sites that Si has, only three were calculated.", "Aligned by the mean electrostatic potential, HSE06's valence-band top lies 0.21 eV below r²SCAN's, and its conduction-band bottom 0.22 eV above r²SCAN's, whose gap is 1.00 eV with the supercell's settings. These values leave out spin–orbit coupling, which narrows the ground state's gap by 0.12 eV. Unless it is said below, a deep level stays put while those edges move, so its depth changes by that edge's shift.", "The level (+1/0) is shallow: no deeper state of its electron was found by a search that began in PBEsol, and a hydrogen-like model with a calculated band mass of 0.69 free-electron masses binds it by roughly 0.018 eV.", "At a charge of +1, it has 4 Pt at 2.58 to 2.64 Å and 6 Ti at 3.02 to 3.07 Å, where Si had 4 Pt at 2.52 to 2.59 Å and 6 Ti at 2.99 to 3.03 Å.", "These energies put the crystal 27 meV per atom above its competing phases of other formulas, which is within the functional's error, so it is taken as level with them, which narrows the chemical potentials' range or fixes them.", "This method can miss carriers that trap themselves on low-spin Co in its oxides, so it may miss one on Pt here, and a shallow level may in truth be deep. At a charge of −1 the extra electrons spread widely from each of the search's usual starting structures that settled in PBEsol, whose conduction band lies too low. So four distorted starting structures were relaxed again at a k-point where that band lies 0.25 eV higher. None gave a settled structure with those electrons localised in the gap. A DX centre isn't ruled out.", "With the Fermi level less than 0.69 eV above the valence-band top its energy is below zero, so it would form until it had pushed the Fermi level back.", "The remaining notes are on the crystal's structure and ground state.", "The ground state's band edges weren't searched for again with spin–orbit coupling, so its gap with that may be too wide."], "on_the_method": {"known_error": "Twenty donors' levels were 0.15 eV from measured ones on average, but the seven deeper than 0.1 eV were 0.4 off and the worst 1.4; formation energies were 0.5 eV off for Schottky and Frenkel pairs, nearly all in halides, and a like calculation of neutral oxygen vacancies was 0.8 eV off."}}, "run_times": {"this_property": ["Our DFT code, r²SCAN single point (24 atoms, 24 k-points): 27 s on 4 vCPUs (AMD EPYC).", "Our DFT code, HSE06 single point with band energies (24 atoms, 48 k-points, bands at 1 k-point): 5.6 min on 32 vCPUs (Intel Xeon).", "Our DFT code, r²SCAN single point with band energies (24 atoms, 48 k-points, bands at 4 k-points): 14 s on 16 vCPUs (AMD EPYC).", "Our DFT code, r²SCAN DFPT Γ-point phonons, permittivity and Born charges with their ground state (24 atoms, 60 k-points, further k-points of its own for the field's response): 6.5 min on 16 vCPUs (AMD EPYC).", "pydefect, finite-size charge corrections, 11 runs: 2 to 3 s each on 4 vCPUs (AMD EPYC), summing to 29 s.", "Its runs, timed or not, include those on the perfect crystal, and any on an element, but not those behind its hull of competing phases."]}}